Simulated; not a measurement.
{"material": "amorphous Ti₀.₈Hf₀.₂O₂ on 4H-SiC", "family": "amorphous insulators on GaN and silicon carbide", "design": {"channel": "4H-SiC", "host": "Ti", "guest": "Hf", "share": 0.2, "nitrogen": 0}, "what": "one cell of amorphous Ti₀.₈Hf₀.₂O₂", "formula": "Hf7Ti28O70", "method": "Quenched from the melt with the learned potential PET-MAD, which also gave the vibrations, and relaxed with its cell in r²SCAN (our DFT code). The gap with vibrations is from one snapshot, so its difference from the gap at rest is noisy. A gap is at Γ. It passes over one filled level for every 20 anions, and up to as many empty ones that are spread over fewer than ten atoms. Our DFT code is version 0.2.0, and VASP is version 6.6.1, in our patched build r10. PET-MAD gives forces in two ways, as the gradient of its energy and by a quicker direct prediction, which needn't agree with it. This cell was quenched with the gradient, and the glasses in the method's own check against measurements with the direct forces. The optical permittivity is from r²SCAN in VASP.", "check_against_measurements": {"summary": "Barriers for holes were compared with 18 photoemission values from three groups, mostly of simple oxides on GaN. A change of insulator within one group's values was 0.63 eV off, against 1.03 eV for predicting no change, but among the metal oxides alone it was hardly better than predicting no change. Barriers for electrons failed the same check (1.6 eV off, no better than no change), and oxynitrides, the interface's own dipole and the other properties are unchecked.", "properties": {"barrier for holes": {"bar": "missed, with an error in a change of 0.63 eV, where 0.5 was allowed and predicting no change gives 1.03", "least_change_taken_as_resolved": "0.65 eV"}}, "failed": {"barrier for electrons": "an error in a change of 1.63 eV, against a bar of 0.50 and 1.60 for predicting no change"}}, "known_limit": "Against 12 measured cases on GaN and SiC, ten of this method's conduction edges were within about 0.8 eV, as often high as low. MgO's was about 3 eV too low, and that of an oxide of Al and Ti 1.5 eV too high. So a change in the barrier for electrons between insulators was no better than predicting none.", "caveats": ["By our own rule, a cell is partly crystallised if its cations' strongest Bragg peak is over half a perfect crystal's. Glassy ones have 0.15 to 0.4 of it, and some lie between.", "The hybrid's gaps of these glasses can miss those of real films by about 2 eV either way. Silica's is 9.9 eV against a measured 8.9 (Afanas'ev and Stesmans, 2000), and MgO's barriers on GaN are 2.3 eV for holes and 0.1 for electrons, against a measured 1.2 and 2.8 (Supardan and colleagues, 2019)."], "quench_ps": 14.1, "partly_crystallised": false, "density_g_cm3": 4.276, "optical_permittivity_zz": 4.386, "gap_ev": {"r2scan": 3.332, "hse06": 4.52, "dielectric_dependent_pbe0": 5.075, "dielectric_dependent_pbe0_with_vibrations": 4.728}, "cations": {"Hf": {"anions_around": 6.286, "median_bond_angstrom": 2.088}, "Ti": {"anions_around": 5.25, "median_bond_angstrom": 1.909}}, "largest_force_left_ev_angstrom": 0.053, "structure_from_learned_potential": {"lattice_angstrom": [[11.304, 0.0, 0.0], [0.0, 11.304, 0.0], [0.0, 0.0, 11.304]], "sites_fractional": [["Ti", 0.2674, 0.0782, 0.7533], ["O", 0.8995, 0.3431, 0.9423], ["Ti", 0.093, 0.9771, 0.9085], ["Ti", 0.4594, 0.9715, 0.5819], ["Hf", 0.0634, 0.5718, 0.6383], ["O", 0.1144, 0.0756, 0.039], ["O", 0.527, 0.8117, 0.9884], ["Ti", 0.2545, 0.772, 0.7132], ["Ti", 0.7186, 0.7516, 0.3369], ["O", 0.1949, 0.6841, 0.5759], ["Ti", 0.1917, 0.4305, 0.0729], ["O", 0.7467, 0.3781, 0.3865], ["O", 0.5371, 0.9382, 0.2045], ["O", 0.769, 0.8367, 0.7098], ["O", 0.1147, 0.1181, 0.7849], ["O", 0.9934, 0.3221, 0.3418], ["O", 0.9852, 0.4863, 0.4878], ["Ti", 0.8757, 0.3872, 0.7885], ["O", 0.6247, 0.3514, 0.6031], ["O", 0.2266, 0.2564, 0.1669], ["O", 0.7416, 0.0799, 0.8335], ["Ti", 0.2824, 0.6393, 0.2499], ["O", 0.4298, 0.4077, 0.6883], ["Hf", 0.7468, 0.7069, 0.005], ["Hf", 0.4022, 0.3544, 0.8642], ["O", 0.282, 0.0101, 0.9075], ["Ti", 0.7994, 0.735, 0.5867], ["O", 0.3159, 0.0411, 0.597], ["O", 0.3445, 0.2151, 0.7449], ["O", 0.3335, 0.7255, 0.1291], ["O", 0.914, 0.2684, 0.685], ["O", 0.5317, 0.0329, 0.9623], ["O", 0.5022, 0.3748, 0.027], ["O", 0.5315, 0.9151, 0.7411], ["Hf", 0.8335, 0.1644, 0.003], ["O", 0.2967, 0.9198, 0.3585], ["O", 0.9063, 0.5033, 0.2035], ["Ti", 0.1832, 0.0503, 0.4208], ["Hf", 0.5434, 0.1955, 0.0528], ["O", 0.3155, 0.1372, 0.3642], ["O", 0.9414, 0.0499, 0.914], ["O", 0.3289, 0.9893, 0.1357], ["Ti", 0.4711, 0.6804, 0.5109], ["Ti", 0.0991, 0.345, 0.4891], ["O", 0.1192, 0.9098, 0.4845], ["Ti", 0.5292, 0.7644, 0.812], ["O", 0.9187, 0.0105, 0.6761], ["O", 0.7185, 0.5975, 0.6269], ["Ti", 0.6297, 0.9308, 0.0764], ["O", 0.9475, 0.7008, 0.6002], ["O", 0.4999, 0.6612, 0.6827], ["O", 0.6984, 0.2834, 0.0142], ["O", 0.3696, 0.2076, 0.9837], ["Ti", 0.2169, 0.7937, 0.4412], ["Ti", 0.8438, 0.9344, 0.8129], ["O", 0.785, 0.6112, 0.3683], ["O", 0.7195, 0.4276, 0.7984], ["O", 0.0988, 0.5667, 0.0359], ["O", 0.2833, 0.4802, 0.2022], ["O", 0.9152, 0.6579, 0.9897], ["Ti", 0.0668, 0.7101, 0.9293], ["O", 0.0974, 0.171, 0.5294], ["O", 0.3615, 0.6688, 0.3879], ["O", 0.7013, 0.0774, 0.0945], ["Ti", 0.6437, 0.4294, 0.9531], ["Ti", 0.2652, 0.1206, 0.0678], ["O", 0.5078, 0.9937, 0.4347], ["O", 0.7592, 0.8805, 0.9568], ["O", 0.184, 0.9045, 0.7422], ["O", 0.542, 0.1086, 0.6444], ["O", 0.6585, 0.6816, 0.8573], ["Ti", 0.4855, 0.2696, 0.623], ["O", 0.5838, 0.7531, 0.4339], ["Ti", 0.5953, 0.5056, 0.6874], ["Hf", 0.3513, 0.8546, 0.0127], ["O", 0.912, 0.1802, 0.154], ["Ti", 0.0441, 0.2301, 0.2206], ["O", 0.1607, 0.8276, 0.9899], ["Ti", 0.0022, 0.1377, 0.6631], ["O", 0.5062, 0.4129, 0.2927], ["O", 0.3712, 0.8163, 0.5783], ["O", 0.2513, 0.414, 0.9298], ["Ti", 0.5865, 0.078, 0.8069], ["O", 0.4643, 0.2816, 0.463], ["O", 0.5508, 0.2331, 0.8395], ["Ti", 0.4211, 0.0168, 0.2966], ["O", 0.3596, 0.7677, 0.8448], ["O", 0.7111, 0.7831, 0.1661], ["O", 0.1417, 0.4114, 0.6264], ["O", 0.1428, 0.6645, 0.7925], ["O", 0.2293, 0.3626, 0.4071], ["O", 0.7401, 0.5257, 0.0383], ["O", 0.5319, 0.5287, 0.5078], ["Hf", 0.3601, 0.3071, 0.3006], ["O", 0.4672, 0.1744, 0.2116], ["O", 0.9598, 0.5167, 0.7749], ["Ti", 0.8738, 0.4681, 0.3633], ["O", 0.9832, 0.8432, 0.8629], ["O", 0.0476, 0.3633, 0.1003], ["O", 0.1539, 0.7102, 0.3148], ["Ti", 0.5878, 0.3982, 0.4263], ["O", 0.525, 0.4951, 0.8525], ["O", 0.0928, 0.0935, 0.3008], ["Ti", 0.9367, 0.4896, 0.0548], ["O", 0.798, 0.8305, 0.4432]]}, "structure_after_r2scan": {"lattice_angstrom": [[11.696, 0.112, 0.044], [0.112, 11.115, 0.124], [0.044, 0.124, 11.083]], "sites_fractional": [["Ti", 0.264, 0.0874, 0.7513], ["O", 0.8934, 0.3351, 0.9429], ["Ti", 0.0897, 0.9838, 0.9095], ["Ti", 0.4556, 0.9675, 0.5873], ["Hf", 0.0614, 0.5711, 0.6426], ["O", 0.1168, 0.086, 0.0366], ["O", 0.5179, 0.8167, 0.9878], ["Ti", 0.2498, 0.7705, 0.7174], ["Ti", 0.7145, 0.7473, 0.338], ["O", 0.1927, 0.6803, 0.5803], ["Ti", 0.1917, 0.4287, 0.0733], ["O", 0.7477, 0.3723, 0.3847], ["O", 0.5313, 0.936, 0.2048], ["O", 0.7756, 0.8393, 0.716], ["O", 0.1117, 0.124, 0.7845], ["O", 0.9967, 0.3171, 0.3388], ["O", 0.9833, 0.4856, 0.4872], ["Ti", 0.8724, 0.3842, 0.7868], ["O", 0.623, 0.3466, 0.6015], ["O", 0.2272, 0.2593, 0.1653], ["O", 0.7416, 0.0847, 0.8307], ["Ti", 0.2841, 0.6346, 0.252], ["O", 0.4301, 0.4163, 0.6834], ["Hf", 0.7553, 0.7041, 0.0064], ["Hf", 0.4059, 0.363, 0.8644], ["O", 0.2832, 0.0164, 0.9059], ["Ti", 0.8046, 0.7369, 0.5921], ["O", 0.3161, 0.0411, 0.5997], ["O", 0.342, 0.2226, 0.747], ["O", 0.3345, 0.7229, 0.1291], ["O", 0.9147, 0.2718, 0.6759], ["O", 0.5366, 0.0375, 0.96], ["O", 0.5045, 0.3795, 0.0255], ["O", 0.5328, 0.9095, 0.7434], ["Hf", 0.826, 0.1611, 0.0092], ["O", 0.2983, 0.9163, 0.3593], ["O", 0.9084, 0.4972, 0.2013], ["Ti", 0.1858, 0.0488, 0.4197], ["Hf", 0.5426, 0.1975, 0.0554], ["O", 0.3139, 0.138, 0.3652], ["O", 0.9394, 0.0547, 0.9192], ["O", 0.3281, 0.9916, 0.135], ["Ti", 0.4721, 0.6796, 0.5083], ["Ti", 0.1003, 0.3475, 0.4856], ["O", 0.1245, 0.9089, 0.4887], ["Ti", 0.5276, 0.7585, 0.8183], ["O", 0.9237, 0.0112, 0.6765], ["O", 0.724, 0.5976, 0.6255], ["Ti", 0.6259, 0.9277, 0.0784], ["O", 0.9497, 0.7029, 0.6001], ["O", 0.5116, 0.6636, 0.677], ["O", 0.693, 0.2822, 0.0123], ["O", 0.3756, 0.2122, 0.9857], ["Ti", 0.2196, 0.7898, 0.4438], ["Ti", 0.8454, 0.9395, 0.8165], ["O", 0.7849, 0.6062, 0.3652], ["O", 0.7197, 0.4255, 0.7964], ["O", 0.0986, 0.5675, 0.0418], ["O", 0.2867, 0.4761, 0.1995], ["O", 0.9183, 0.6564, 0.9906], ["Ti", 0.0678, 0.7138, 0.9372], ["O", 0.1017, 0.1702, 0.5266], ["O", 0.3597, 0.662, 0.3915], ["O", 0.695, 0.0744, 0.1014], ["Ti", 0.6442, 0.4338, 0.952], ["Ti", 0.2662, 0.1251, 0.0637], ["O", 0.502, 0.991, 0.4373], ["O", 0.7589, 0.8826, 0.9597], ["O", 0.1811, 0.9067, 0.7467], ["O", 0.534, 0.1061, 0.6433], ["O", 0.6594, 0.6834, 0.8642], ["Ti", 0.4842, 0.2739, 0.6249], ["O", 0.5768, 0.7537, 0.4225], ["Ti", 0.6024, 0.5059, 0.6814], ["Hf", 0.347, 0.8549, 0.0104], ["O", 0.9097, 0.1755, 0.1576], ["Ti", 0.0427, 0.2238, 0.2133], ["O", 0.1608, 0.8332, 0.9928], ["Ti", 0.0038, 0.1393, 0.6597], ["O", 0.5072, 0.4124, 0.2868], ["O", 0.3654, 0.8116, 0.5808], ["O", 0.2573, 0.4231, 0.9302], ["Ti", 0.5895, 0.0806, 0.8043], ["O", 0.4616, 0.2847, 0.462], ["O", 0.5482, 0.2377, 0.8311], ["Ti", 0.4183, 0.0165, 0.2978], ["O", 0.3581, 0.7619, 0.8441], ["O", 0.7061, 0.78, 0.1658], ["O", 0.1367, 0.4074, 0.6288], ["O", 0.1381, 0.6637, 0.7983], ["O", 0.2285, 0.3689, 0.4062], ["O", 0.7459, 0.5211, 0.0372], ["O", 0.5426, 0.5294, 0.5001], ["Hf", 0.3602, 0.3107, 0.3012], ["O", 0.4665, 0.1751, 0.2162], ["O", 0.9574, 0.5129, 0.7799], ["Ti", 0.8737, 0.4603, 0.3642], ["O", 0.9838, 0.8481, 0.8707], ["O", 0.05, 0.3564, 0.0893], ["O", 0.1589, 0.7075, 0.3159], ["Ti", 0.5903, 0.3934, 0.4194], ["O", 0.5293, 0.5013, 0.8467], ["O", 0.099, 0.0869, 0.2949], ["Ti", 0.9393, 0.4842, 0.0502], ["O", 0.7878, 0.829, 0.4463]]}, "run_times": ["r²SCAN and HSE06 on the channel's crystal in our DFT code (8 atoms): 8 s on 16 vCPUs (Intel Xeon).", "melt and quench of the insulator on the channel with PET-MAD, 10 runs (270 atoms): 1,122 to 3,413 s each on 16 vCPUs (AMD EPYC, Intel Xeon).", "r²SCAN relaxation of the stack in our DFT code, 10 runs (366 atoms): 233 to 692 s each on 16 vCPUs (AMD EPYC, Intel Xeon).", "melt, quench and vibrations of the glass with PET-MAD, on its energy's gradient, 6 runs (105 atoms): 3,963 to 4,126 s each on 4 vCPUs (AMD EPYC).", "r²SCAN relaxation of the glass in our DFT code, 6 runs (105 atoms): 159 to 551 s each on 16 vCPUs (AMD EPYC, Intel Xeon).", "levels of the glass in our DFT code, once with HSE06 and twice with dielectric-dependent PBE0, 6 runs (105 atoms): 315 to 553 s each on 16 vCPUs (AMD EPYC, Intel Xeon)."]}